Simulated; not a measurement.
{"formula": "TlVCl2F", "space_group": "P4/mmm", "property": "band gap", "method": {"name": "HSE06, without phonons or spin–orbit coupling, but for the values that name the coupling", "program": "dft", "known_error": "In our tests on 44 magnetic insulators of 3d metals, HSE06 missed the measured gap, mostly an edge of absorption, by 0.7 eV on average, and was usually too wide."}, "notes": ["Whether the gap is direct is judged in the zone of the magnetic cell, which is twice as large as the crystal's primitive cell and folds its bands.", "HSE06 can hold up moments and open a false gap in a compound that is really a metal, as many with one d electron or a mixed valence are.", "That is with the moments along c, and is only an estimate, since a magnet's band edges may be other states in the two methods.", "The remaining notes are on the crystal's structure and ground state.", "r²SCAN+U can choose the wrong magnetic order, or give one to a crystal that really has none."], "structure": {"cell": {"a": 5.088, "c": 4.095}, "sites": [["Tl", "1a", 0, 0, 0], ["V", "1d", 0.5, 0.5, 0.5], ["Cl", "2e", 0, 0.5, 0.5], ["F", "1c", 0.5, 0.5, 0]], "relaxed_in": "r²SCAN+U (U = 1 eV on V)", "starting_structure": "a calculated one from the Alexandria database"}, "values": {"band_gap_eV": 2.46, "gap_type": "direct", "least_direct_gap_eV": 2.46, "band_gap_with_spin_orbit_eV": 2.12, "sizes_of_the_largest_moments_within_atomic_spheres_μB": {"V": 2.22}}, "ground_state": {"method": "r²SCAN+U", "program": "dft", "energy_above_hull_meV_per_atom": 46, "band_gap_eV": 1.75, "band_gap_with_spin_orbit_eV": 1.41, "magnetic_order": "antiferromagnetic"}, "notes_on_the_results": {"notes": ["The gap with spin–orbit coupling is HSE06's, less the 0.34 eV that the coupling takes from the gap in r²SCAN+U on this structure."]}, "run_times": {"this_property": ["HSE06 single point with band energies (10 atoms, 32 k-points, bands at 1 k-point, spin-polarised): 15 s on 16 vCPUs (Intel Xeon)."]}}